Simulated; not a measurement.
{"formula": "HfIr4Zn2Sn", "space_group": "P4/mmm", "property": "band gap", "method": {"name": "HSE06, without phonons or spin–orbit coupling", "program": "dft", "known_error": "In our tests HSE06 closed several narrow gaps, of up to 0.3 eV, and an optical one of 0.75 eV. A zero can also be false where the real crystal has a lower symmetry."}, "structure": {"cell": {"a": 4.241, "c": 6.815}, "sites": [["Hf", "1a", 0, 0, 0], ["Ir", "4i", 0, 0.5, 0.2536], ["Zn", "1b", 0, 0, 0.5], ["Zn", "1c", 0.5, 0.5, 0], ["Sn", "1d", 0.5, 0.5, 0.5]], "relaxed_in": "r²SCAN", "starting_structure": "a calculated one from the Open Quantum Materials Database"}, "values": {"band_gap_eV": 0.0, "band_gap_with_spin_orbit_eV": null}, "ground_state": {"method": "r²SCAN", "program": "dft", "energy_above_hull_meV_per_atom": 55, "band_gap_eV": 0.0, "band_gap_with_spin_orbit_eV": 0.0, "magnetic_order": "none"}, "notes_on_the_results": {"notes": ["HSE06 with spin–orbit coupling wasn't run, since so plain a metal would have no gap with it either."]}, "run_times": {"this_property": ["HSE06 single point with band energies (8 atoms, 128 k-points, bands at 8 k-points): 18 s on 16 vCPUs (AMD EPYC)."]}}